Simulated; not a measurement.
{"formula": "KGdPdO3", "space_group": "C2/m", "property": "magnetic ground state among collinear orders", "method": {"name": "r²SCAN", "program": "dft", "known_error": "On compounds whose moments are Gd's in our tests, it told rightly whether a magnet has a net moment or is an antiferromagnet in 74 of 88, and gave a net moment to 14 of the 68 antiferromagnets. Its competing phases and elements may have used one too. Put on one zero, their energies agreed within 0.13 meV per atom in nine of ten, but about one magnetic run in fifty ended in another state."}, "notes": ["The moments are spins alone, and a site's is that within a sphere whose radius is about 0.4 of its atom's shortest bond."], "caution": "Some of these results are doubtful; see the notes after them.", "values": {"magnetic_order": "antiferromagnetic", "kind_of_order_is_decided_in_this_method": true, "net_moment_μB_per_formula_unit": 0.0, "site_moments_μB": {"Gd": [6.85, -6.85]}, "list_of_orders": [{"order": "spins opposed in all of the Gd–Gd pairs at 3.65 Å, all at 3.79 Å, none at 6.41 Å and all at 7.34 Å", "energy_meV_per_magnetic_atom": -2.0}, {"order": "the ground state's order (spins opposed in all of the Gd–Gd pairs at 3.65 Å, all at 3.79 Å, all at 6.41 Å and none at 7.34 Å)", "energy_meV_per_magnetic_atom": -2.0}, {"order": "spins opposed in half of the Gd–Gd pairs at 3.65 Å, all at 3.79 Å, half at 6.41 Å and all at 7.34 Å", "energy_meV_per_magnetic_atom": -1.8}, {"order": "spins opposed in half of the Gd–Gd pairs at 3.65 Å, all at 3.79 Å, half at 6.41 Å and none at 7.34 Å", "energy_meV_per_magnetic_atom": -1.8}, {"order": "parallel spins", "energy_meV_per_magnetic_atom": 0}]}, "structure": {"cell": {"a": 13.033, "b": 3.908, "c": 7.337, "beta": 104.48}, "sites": [["K", "4i", 0.1436, 0, 0.0635], ["Gd", "4i", 0.15, 0, 0.5768], ["Pd", "4i", 0.4929, 0, 0.7245], ["O", "4i", 0.0064, 0, 0.3115], ["O", "4i", 0.3293, 0, 0.6319], ["O", "4i", 0.3471, 0, 0.2268]], "relaxed_in": "r²SCAN", "starting_structure": "a measured one from the Crystallography Open Database"}, "ground_state": {"method": "r²SCAN", "program": "dft", "energy_above_hull_meV_per_atom": 6}, "notes_on_the_results": {"notes": ["By their coarse meshes of k-points, the list's energies can be several meV off.", "Spins are opposed in all of the Gd–Gd pairs at 3.65 Å and in all at 3.79 Å. The spins form alternating (100) layers, 2.5 to 3.8 Å apart.", "This is the lowest state found from 12 collinear starts. The list's distances and energies, per Gd, are from rougher runs with fewer k-points, on the structure relaxed from parallel spins. With the full k-points, and relaxed only where that promised a gain, this state lies 2.0 meV per Gd below parallel spins. Relaxing this order promised next to no gain, so its structure is the one to which the parallel start relaxed. The list leaves out further states, from −1.8 up.", "At its size, the gap in r²SCAN is typically 20 to 40% too narrow, by our tests, and can be under half the real one."]}}